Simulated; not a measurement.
{"material": "amorphous SiO₂/largely crystalline HfO₂ with an oxide layer of 75% Sn and 25% Ge", "family": "dipole layers between amorphous silica and largely crystalline hafnia", "design": {"dopant": "Sn", "codopant": "Ge", "share": 25}, "added_cations_1e14_per_cm2": {"Ge": 1.81, "Sn": 5.44}, "method": "Learned potentials made this structure. NEP89 quenched the two films, and PET-MAD relaxed them, and then, with every mass set to 25 u, melted the middle of the stack at 5000 K, held it at 3200 K for 4.5 ps, cooled it to 1400 K in 9 ps and then to 100 K, and relaxed it. r²SCAN at 500 eV (PAW, Γ point, dipole correction) then relaxed it for up to 12 steps, towards 0.12 eV/Å. Atoms tagged 0 stayed where the potentials put them, and those tagged 2 moved as one body. The undoped stacks' and crystalline oxides' values were calculated beforehand in the DFT code, with the same PAW files. A threshold shift is the vacuum step of a blank, which is the same stack with a layer of HfO₂, less this stack's.", "check_against_measurements": "This method missed its check: for six elements, differences between mean shifts were 0.32 V off, where 0.25 was allowed and predicting no change gives 0.44. That supports a large change's direction, and not its size. The other quantities are unchecked. No measured shift was compared for Ge. No measured shift was compared for Sn.", "limits": "There is no silicon channel, gate metal or fixed charge, and the layer was put at the interface by hand. The potentials have no explicit long-range electrostatics. PET-MAD's energies favour large dipoles more than r²SCAN's do, so it probably exaggerates differences between layers. The slab's free faces can set its gap. The melt's height is fixed by an assumed volume for each oxide, which the added thickness mostly repeats.", "note": "This is one small glass. Its step scatters from glass to glass by 0.6 to 1.2 V, depending on the layer, so only the mean of many is a prediction. A state's shares are as the DFT code divides it among the atoms, and another division would give other shares.", "zero_of_the_shifts": "The blank only adds HfO₂ to HfO₂, which should shift nothing, yet its vacuum step lies 0.26 ± 0.05 V from that of the stack with no layer, for an unknown cause. So the zero of these shifts is unsure by about that much, and those from the blank were mostly more negative than the measured ones.", "threshold_shift_of_all_cells_V": {"mean": 0.03, "standard_error": 0.074, "cells": 123, "mean_from_the_stack_with_no_layer": 0.295}, "r2SCAN": {"vacuum_step_hafnia_less_silica_eV": -2.146, "slab_gap_eV": 3.076, "highest_filled_state_shares": {"O": 0.97, "Si": 0.02, "Hf": 0.01, "Sn": 0.0, "Ge": 0.0}, "lowest_empty_state_shares": {"O": 0.6, "Si": 0.02, "Hf": 0.06, "Sn": 0.29, "Ge": 0.04}, "threshold_shift_V": 0.444, "largest_force_left_eV_per_angstrom": 0.094, "dopants": {"Ge": {"effective_coordination_number": 3.88, "oxygen_bond_angstrom": 1.748, "share_of_its_oxygens_on_Si": 0.29, "share_of_its_oxygens_on_Hf": 0.29}, "Sn": {"effective_coordination_number": 4.62, "oxygen_bond_angstrom": 2.0, "share_of_its_oxygens_on_Si": 0.4, "share_of_its_oxygens_on_Hf": 0.56}}, "Si_O_Si_bridges": 40, "oxygens_on_one_Si": 16, "O_O_bonds": 0}, "structure_from_the_learned_potentials": {"cell_angstrom": [10.5, 10.5, 29.0], "elements": "O O O O O Si Si Si Si O Si Si O O O O O O O O Si Si O O Si Si O O O O Si O O Si Si O O Si O O Si Si Si Si O Si O O O O O O Si Si O O O Si O O O O O Si O O O O O Si O O Hf O Hf Hf Hf Hf O O O O O O O O O O O Hf O O O O O O O O O O O O O O Hf Hf Hf O O O O O Hf Hf Hf O O O O O Hf Hf Hf Hf Hf Hf O Hf O Hf Hf O O O O O Hf Hf O O Hf O O O Sn Ge O O O O O O Sn O O O O Sn O O Sn O Ge Sn Sn O O O", "tags": "011010011110010011100101011000111100001111111011100001110000000000111001221111211121211221222121121212211212212121211212122122221122111121222112111111111111111111111111", "positions_angstrom": [[1.5, 6.109, 8.469], [10.004, 9.778, 11.894], [8.711, 6.27, 12.016], [9.453, 1.032, 5.142], [8.873, 2.37, 12.555], [4.208, 8.184, 6.147], [9.647, 2.476, 5.937], [8.468, 6.733, 10.516], [7.529, 10.449, 14.736], [3.842, 9.525, 10.694], [6.978, 4.533, 9.387], [3.072, 6.487, 8.336], [7.533, 4.379, 7.839], [7.228, 4.337, 13.145], [8.498, 3.562, 5.524], [2.8, 2.696, 7.461], [2.109, 1.505, 9.68], [0.767, 3.143, 11.257], [3.98, 7.903, 12.898], [9.347, 2.106, 7.5], [7.524, 4.675, 6.252], [7.53, 3.152, 12.111], [7.769, 8.031, 7.581], [2.876, 4.033, 10.027], [6.704, 9.218, 7.611], [0.22, 7.045, 8.809], [7.15, 6.079, 9.858], [3.265, 4.152, 5.377], [8.193, 6.123, 5.868], [9.105, 8.671, 5.341], [2.23, 2.73, 10.73], [0.766, 1.412, 14.058], [9.298, 0.255, 9.608], [10.388, 7.733, 15.505], [9.963, 10.041, 5.654], [0.976, 9.902, 5.134], [5.645, 8.907, 6.426], [2.952, 1.328, 8.326], [7.302, 10.454, 13.134], [3.245, 2.258, 11.894], [4.172, 4.954, 10.324], [3.633, 9.419, 12.32], [9.698, 9.364, 10.376], [6.063, 0.609, 12.309], [9.727, 6.135, 9.681], [2.338, 2.895, 5.905], [9.391, 8.179, 16.757], [3.767, 6.45, 9.816], [5.394, 4.254, 9.52], [3.351, 7.867, 7.5], [0.69, 3.065, 5.773], [9.98, 10.101, 7.276], [4.397, 5.188, 6.015], [4.991, 10.184, 9.734], [5.797, 9.053, 8.938], [0.831, 6.563, 16.175], [5.934, 4.643, 5.812], [2.359, 10.478, 5.749], [3.961, 5.355, 7.584], [3.424, 9.337, 5.327], [2.252, 0.192, 7.382], [2.692, 1.472, 5.155], [4.458, 0.77, 8.59], [8.807, 7.499, 6.474], [10.143, 7.243, 7.337], [4.354, 6.725, 5.4], [0.381, 8.479, 9.611], [7.662, 3.563, 10.518], [6.096, 0.336, 10.725], [9.003, 0.622, 8.057], [7.481, 0.161, 7.628], [2.16, 9.755, 12.776], [3.929, 5.084, 23.437], [5.079, 3.333, 23.862], [1.146, 7.096, 18.398], [2.173, 2.114, 15.462], [5.071, 1.512, 16.37], [9.984, 10.206, 17.024], [10.329, 3.343, 23.866], [1.011, 3.592, 20.231], [0.86, 9.19, 18.215], [1.862, 6.99, 20.215], [2.637, 3.341, 23.812], [7.679, 5.342, 19.202], [5.399, 5.084, 22.048], [8.96, 2.998, 19.634], [8.516, 5.646, 16.267], [5.398, 8.586, 22.045], [10.325, 10.342, 23.861], [4.545, 1.557, 19.901], [7.884, 10.34, 23.811], [7.926, 8.59, 21.854], [5.4, 1.587, 22.043], [4.598, 7.47, 15.82], [2.634, 10.338, 23.808], [1.074, 0.815, 16.829], [4.734, 10.446, 12.964], [2.678, 1.593, 21.853], [6.889, 9.096, 15.386], [2.676, 8.591, 21.849], [3.312, 0.532, 15.984], [5.076, 10.336, 23.858], [5.074, 6.834, 23.86], [0.173, 4.996, 18.272], [8.204, 5.902, 13.835], [1.264, 10.342, 22.335], [2.683, 10.191, 17.798], [7.927, 5.088, 21.856], [10.325, 6.839, 23.862], [6.6, 7.883, 17.918], [7.882, 6.843, 23.811], [3.694, 10.087, 19.762], [6.518, 3.337, 22.336], [7.594, 1.562, 19.468], [1.268, 3.343, 22.337], [8.652, 0.485, 18.187], [5.183, 6.748, 20.171], [7.929, 1.592, 21.855], [6.288, 0.25, 20.257], [7.886, 3.34, 23.813], [5.612, 4.899, 19.487], [3.927, 8.586, 23.434], [9.177, 8.589, 23.439], [9.592, 4.74, 20.003], [6.514, 6.836, 22.337], [9.18, 5.089, 23.44], [2.633, 6.841, 23.804], [3.932, 1.586, 23.437], [9.716, 6.993, 19.268], [2.133, 3.567, 18.6], [6.515, 10.338, 22.336], [0.148, 8.591, 22.049], [2.617, 5.511, 17.9], [6.338, 3.141, 20.294], [3.941, 3.637, 19.617], [5.623, 5.142, 17.54], [9.181, 1.592, 23.44], [3.698, 8.077, 20.07], [0.15, 1.595, 22.049], [2.678, 5.086, 21.851], [1.262, 6.84, 22.333], [3.086, 8.115, 18.169], [2.833, 1.57, 18.662], [0.148, 5.09, 22.047], [10.326, 4.759, 16.258], [5.75, 8.638, 16.62], [9.811, 4.424, 14.349], [4.476, 5.018, 11.93], [4.254, 2.361, 14.618], [9.65, 7.372, 14.172], [3.589, 3.259, 16.777], [6.778, 1.188, 15.458], [8.217, 6.807, 17.927], [9.144, 10.435, 15.025], [4.112, 5.37, 14.508], [1.974, 3.661, 13.999], [6.176, 2.23, 12.395], [0.144, 3.087, 13.083], [4.96, 10.028, 17.271], [1.029, 3.288, 16.674], [3.999, 5.26, 16.518], [6.515, 6.898, 13.898], [4.836, 6.978, 14.06], [3.906, 3.614, 13.179], [0.382, 10.02, 13.568], [5.802, 1.861, 18.249], [8.418, 8.352, 10.392], [0.83, 9.044, 15.277]]}, "structure_after_r2SCAN": {"cell_angstrom": [10.5, 10.5, 29.0], "elements": "O O O O O Si Si Si Si O Si Si O O O O O O O O Si Si O O Si Si O O O O Si O O Si Si O O Si O O Si Si Si Si O Si O O O O O O Si Si O O O Si O O O O O Si O O O O O Si O O Hf O Hf Hf Hf Hf O O O O O O O O O O O Hf O O O O O O O O O O O O O O Hf Hf Hf O O O O O Hf Hf Hf O O O O O Hf Hf Hf Hf Hf Hf O Hf O Hf Hf O O O O O Hf Hf O O Hf O O O Sn Ge O O O O O O Sn O O O O Sn O O Sn O Ge Sn Sn O O O", "tags": "011010011110010011100101011000111100001111111011100001110000000000111001221111211121211221222121121212211212212121211212122122221122111121222112111111111111111111111111", "positions_angstrom": [[1.5, 6.109, 8.469], [10.102, 9.861, 11.882], [8.79, 6.292, 12.023], [9.453, 1.032, 5.142], [8.941, 2.589, 12.634], [4.208, 8.184, 6.147], [9.647, 2.476, 5.937], [8.506, 6.779, 10.53], [7.608, 10.705, 14.703], [3.889, 9.624, 10.731], [7.022, 4.604, 9.389], [3.072, 6.487, 8.336], [7.533, 4.379, 7.839], [7.233, 4.482, 13.235], [8.498, 3.562, 5.524], [2.8, 2.696, 7.461], [2.155, 1.55, 9.707], [0.822, 3.234, 11.249], [4.034, 8.072, 12.939], [9.347, 2.106, 7.5], [7.524, 4.675, 6.252], [7.58, 3.33, 12.162], [7.769, 8.031, 7.581], [2.938, 4.092, 10.024], [6.704, 9.218, 7.611], [0.236, 7.067, 8.803], [7.178, 6.158, 9.852], [3.265, 4.152, 5.377], [8.193, 6.123, 5.868], [9.105, 8.671, 5.341], [2.284, 2.798, 10.731], [0.86, 1.643, 14.05], [9.314, 0.284, 9.609], [10.426, 7.986, 15.494], [9.963, 10.041, 5.654], [0.976, 9.902, 5.134], [5.645, 8.907, 6.426], [2.952, 1.328, 8.326], [7.388, 10.666, 13.103], [3.292, 2.372, 11.923], [4.228, 5.023, 10.3], [3.697, 9.585, 12.353], [9.744, 9.409, 10.381], [6.128, 0.763, 12.27], [9.746, 6.168, 9.686], [2.338, 2.895, 5.905], [9.429, 8.465, 16.735], [3.792, 6.505, 9.796], [5.446, 4.303, 9.52], [3.351, 7.867, 7.5], [0.69, 3.065, 5.773], [9.98, 10.101, 7.276], [4.397, 5.188, 6.015], [5.032, 10.234, 9.738], [5.822, 9.077, 8.962], [0.89, 6.848, 16.19], [5.934, 4.643, 5.812], [2.359, 10.478, 5.749], [3.961, 5.355, 7.584], [3.424, 9.337, 5.327], [2.252, 0.192, 7.382], [2.692, 1.472, 5.155], [4.458, 0.77, 8.59], [8.807, 7.499, 6.474], [10.143, 7.243, 7.337], [4.354, 6.725, 5.4], [0.403, 8.505, 9.603], [7.732, 3.711, 10.568], [6.141, 0.434, 10.697], [9.003, 0.622, 8.057], [7.481, 0.161, 7.628], [2.24, 9.953, 12.839], [4.096, 5.431, 23.458], [5.246, 3.68, 23.882], [1.299, 7.396, 18.394], [2.265, 2.378, 15.456], [5.19, 1.79, 16.37], [10.082, 10.491, 16.993], [10.496, 3.69, 23.886], [1.158, 3.926, 20.257], [0.962, 9.468, 18.169], [1.996, 7.338, 20.228], [2.804, 3.688, 23.833], [7.796, 5.685, 19.246], [5.566, 5.432, 22.069], [9.079, 3.35, 19.631], [8.609, 5.865, 16.312], [5.565, 8.933, 22.066], [10.492, 10.689, 23.881], [4.68, 1.888, 19.917], [8.05, 10.688, 23.832], [8.092, 8.937, 21.875], [5.567, 1.935, 22.064], [4.723, 7.706, 15.842], [2.801, 10.685, 23.829], [1.168, 1.102, 16.81], [4.821, 10.603, 12.968], [2.845, 1.94, 21.874], [6.95, 9.363, 15.355], [2.843, 8.939, 21.869], [3.416, 0.821, 16.015], [5.243, 10.684, 23.879], [5.24, 7.182, 23.881], [0.327, 5.275, 18.287], [8.275, 6.058, 13.853], [1.431, 10.69, 22.356], [2.786, 10.508, 17.813], [8.094, 5.436, 21.877], [10.492, 7.186, 23.882], [6.731, 8.195, 17.922], [8.049, 7.19, 23.832], [3.822, 10.425, 19.786], [6.684, 3.684, 22.357], [7.719, 1.902, 19.442], [1.434, 3.69, 22.358], [8.791, 0.834, 18.156], [5.301, 7.08, 20.187], [8.096, 1.939, 21.876], [6.446, 0.596, 20.281], [8.053, 3.687, 23.834], [5.742, 5.226, 19.514], [4.093, 8.933, 23.455], [9.344, 8.937, 23.46], [9.74, 5.074, 20.027], [6.68, 7.184, 22.357], [9.347, 5.436, 23.461], [2.8, 7.189, 23.825], [4.099, 1.934, 23.457], [9.857, 7.281, 19.244], [2.262, 3.873, 18.61], [6.682, 10.685, 22.356], [0.315, 8.939, 22.07], [2.76, 5.816, 17.879], [6.471, 3.473, 20.306], [4.074, 3.953, 19.614], [5.751, 5.444, 17.566], [9.348, 1.939, 23.461], [3.838, 8.42, 20.075], [0.317, 1.942, 22.07], [2.845, 5.434, 21.872], [1.429, 7.188, 22.354], [3.217, 8.438, 18.185], [2.938, 1.886, 18.681], [0.315, 5.438, 22.068], [10.438, 5.036, 16.282], [5.848, 8.914, 16.621], [9.919, 4.648, 14.38], [4.557, 5.15, 11.897], [4.352, 2.585, 14.614], [9.68, 7.579, 14.181], [3.723, 3.527, 16.777], [6.879, 1.456, 15.428], [8.331, 7.093, 17.921], [9.224, 10.698, 14.993], [4.245, 5.584, 14.51], [2.07, 3.896, 13.955], [6.229, 2.385, 12.357], [0.225, 3.32, 13.08], [5.074, 10.312, 17.279], [1.175, 3.591, 16.675], [4.147, 5.502, 16.512], [6.623, 7.114, 13.914], [4.944, 7.196, 14.087], [3.99, 3.774, 13.141], [0.442, 10.261, 13.546], [5.93, 2.162, 18.25], [8.465, 8.399, 10.452], [0.862, 9.299, 15.265]]}, "run_times": ["melt and quench of 2 cells with the learned potential PET-MAD, 64 runs (168 atoms): 3,478 to 8,667 s each on 4 vCPUs (AMD EPYC).", "r²SCAN relaxation, 128 runs (168 atoms): 98 to 833 s each on 16 vCPUs (AMD EPYC, Intel Xeon).", "HSE06 single point, 4 runs (168 atoms): 520 to 907 s each on 16 vCPUs (AMD EPYC, Intel Xeon)."]}